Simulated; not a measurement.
{"title": "On fluorinated monoclinic HfO₂(-111), with 18.3 F per nm², GaCl₃ hands one Cl to one Hf atom, and leaves with one of the surface's halogen atoms", "sort": "barrier of a ligand exchange", "process": "A model of a step in thermal atomic layer etching. Materials and reagents are varied systematically, so this pair needn't be a known or workable etch.", "equation": "F* + GaCl₃ → Cl* + GaFCl₂", "notation": "A star marks what is bound to the surface. Each gas is the one written molecule, though some would condense or form dimers, as those of Al and Ga do strongly.", "surface": "fluorinated monoclinic HfO₂(-111), with 18.3 F per nm². The reacting atom is one of the top Hf atoms, chosen for its bonds to F. It starts with 5 F and 3 O as neighbours, of which 1 F is terminal. Only paths that hand the ligand to that atom were searched.", "series": [{"series": "On fluorides and fluorinated surfaces, GaCl₃ hands one Cl to a metal atom, and leaves with one of the surface's halogen atoms", "what_changes": "the surface", "here": "fluorinated monoclinic HfO₂(-111), with 18.3 F per nm²"}, {"series": "On fluorinated monoclinic HfO₂(-111), with 18.3 F per nm², a reagent hands one Cl to one Hf atom, and leaves with one of the surface's halogen atoms", "what_changes": "the reagent", "here": "GaCl₃"}, {"series": "On fluorinated monoclinic HfO₂(-111), with 18.3 F per nm², MCl₃ hands one Cl to one Hf atom, and leaves with one of the surface's halogen atoms", "what_changes": "the central atom M", "here": "Ga"}, {"series": "On fluorinated monoclinic HfO₂(-111), with 18.3 F per nm², GaL₃ hands one L to one Hf atom, and leaves with one of the surface's halogen atoms", "what_changes": "the ligand L", "here": "Cl"}], "method": {"slab": "The slab was cut from the bulk crystal, with 3 trilayers, of which the lowest is held. Some of the top layer's O were each exchanged for two F, at places that were sought with the learned potential PET-MAD and ranked in r²SCAN+rVV10. That layer is an oxyfluoride, with about a quarter of the F below the surface. Its back has the same ending, which is held too. For this record DFT relaxed all but the 48 held atoms of the slab's 132 (Hf₃₆O₄₈F₄₈), in a periodic cell of 11.87 by 12.09 Å at 114° (1.31 nm²) that is 27.5 Å high.", "dft": "Plane-wave PAW DFT, with a cutoff of 570 eV (around which the plane waves fade out), the Γ point alone, Gaussian smearing of 0.02 eV and a dipole correction. Each gas is one molecule in a box, at the same cutoff. Structures were converged on r²SCAN+rVV10's own forces, to 0.03 eV/Å unless a doubt says otherwise, by our optimiser, in which a learned potential only chooses the next point. Each energy is then a single point with a search for lower electronic states, magnetic ones included. The values in HSE06-D3(BJ), rev-vdW-DF2, RPBE and ωB97M-V are such single points on r²SCAN+rVV10's structures, and not those methods' own minima or saddles. RPBE has no dispersion term, so can put a state that dispersion binds, as it does a large adsorbed molecule, far too high.", "search": "Paths were searched with the potential PET-MAD (PET-MAD-S 1.6, learned from r²SCAN without spin), with D3(BJ) added. From 45 choices of reacting atoms it relaxed 198 poses with the bonds half made, tried to climb from 37 of them to saddles, and drove the bonds from 20 other starts, and found 24 paths, repeats included. The choices were of these sorts: Ga goes to a terminal F of the same Hf atom; Ga goes to a terminal F that isn't bonded to that Hf atom; Ga goes to a bridging F of the same Hf atom; Ga goes to a bridging F that isn't bonded to that Hf atom. 3 of the lowest paths were then tried in DFT. The record gives one that runs downhill from the gas if there is one, and otherwise the lowest, preferring those without side reactions. Each saddle has a negative curvature in DFT, and was followed down on both sides. A lower path, or another reaction altogether, may exist. Any barrier between the gas and the path's start wasn't searched for in DFT. Where a path's products lie above its saddle, it was ranked mostly by their energy in the potential. The potential also searched for deeper bound states, from about 30 starts in which the ligand had already passed. In r²SCAN+rVV10, none had a rise to the products over 0.1 eV above the path's largest.", "zero_point_terms": "They are harmonic, from the vibrations of 8 atoms at and around the reacting bonds, with all the others held.", "warnings": "The optimiser's points go through the program's interface for dynamics, which can warn of a trajectory's energy whenever the search jumps to an unrelated structure. A real change of electronic state at a given structure shows against its single point, and is then listed as a doubt."}, "known_errors": ["This sort missed our check against the temperatures at which chlorosilanes begin to exchange Cl for F on fluoride powders, which tests only an order. Over 14 cases, the path's highest point over the free reagent in r²SCAN+rVV10 put 16 of 22 like pairs (73%) in the measured order, where the mark was 75% and chance gives 50%. No other reagent or sort of surface was tested. Si(CH₃)₄, which doesn't react, lay above SiCl₄ on 5 of the 5 fluorides that have both values, where the mark was 5 of 6. No single step's measured barrier was found.", "A search with twice the effort and another seed led DFT to a highest saddle or a product over 0.1 eV lower in 8 of 28 repeated cases (by up to 1.19 eV), and to another sort of outcome in 3. On bare oxides alone, it found a lower one in 4 of 7. A finer k-mesh changed 14 cases' energies by 0.003 eV on average (0.4% of their mean size), and by at most 0.01.", "Molecules and crystals passed our check of the changes between like cases, against measured or tabulated enthalpies, which include the vibrations that these energies lack. r²SCAN+rVV10's mean errors, with their shares of the enthalpies' mean size, were 0.17 eV (5%) for 19 sublimations of halides, 0.10 eV (9%) for 13 gaseous dimers and adducts, 0.31 eV (33%) for 9 gas reactions that each exchange two to four F for Cl (half of it from InF₃ alone) and 0.33 eV (35%) for 4 reactions that form gaseous acetylacetonates. In the first two groups its values mostly lie above the enthalpies. On r²SCAN+rVV10's structures the four shares were 4, 8, 50 and 52% in HSE06-D3(BJ); 11, 10, 39 and 46% in rev-vdW-DF2; 43, 42, 41 and 53% in RPBE; 4, 5, 35 and 24% in ωB97M-V.", "Energies are electronic ones, extrapolated to no smearing, with no zero-point, thermal or entropy terms and no spin–orbit coupling. They hold for this slab and coverage, and the slab's size wasn't varied for this case."], "doubts": ["Some of these results are doubtful; see the notes after them."], "reacting_bonds": {"site_and_mechanism": "Ga goes to a bridging F that isn't bonded to that Hf atom", "bonds_to_form": ["Cl136–Hf112", "Ga133–F126"], "bonds_to_break": ["Ga133–Cl136"]}, "outcome": "One saddle was found on the path. The step's largest rise is from the adsorbed complex to the products apart.", "values": [{"quantity": "barrier", "definition": "The energy of the saddle less that of the adsorbed complex. The path itself starts 0.15 eV above the latter, and no barrier between those two was calculated.", "eV": {"r²SCAN+rVV10": 0.71, "HSE06-D3(BJ)": 0.7, "rev-vdW-DF2": 0.73, "RPBE": 0.84, "ωB97M-V": 0.73}, "agreement": "The slab's 4 methods with dispersion span 0.03 eV, or 4% of r²SCAN+rVV10's value.", "zero_point_term_to_add_eV": {"r²SCAN+rVV10": -0.01}}, {"quantity": "saddle's energy from the gas", "definition": "The energy of the saddle less that of the reactants apart. It's negative where the saddle lies below the gas's level.", "eV": {"r²SCAN+rVV10": -0.29, "HSE06-D3(BJ)": -0.34, "rev-vdW-DF2": 0.08, "RPBE": 1.24, "ωB97M-V": -0.3}, "agreement": "The slab's 4 methods with dispersion disagree on the sign, and span 0.42 eV, or 145% of r²SCAN+rVV10's value. RPBE, without dispersion, has the opposite sign to r²SCAN+rVV10.", "zero_point_term_to_add_eV": {"r²SCAN+rVV10": 0.02}}, {"quantity": "reverse barrier", "definition": "The energy of the saddle less that of the path's end.", "eV": {"r²SCAN+rVV10": 0.29, "HSE06-D3(BJ)": 0.33, "rev-vdW-DF2": 0.26, "RPBE": 0.23, "ωB97M-V": 0.28}, "agreement": "The slab's 4 methods with dispersion span 0.07 eV, or 24% of r²SCAN+rVV10's value.", "zero_point_term_to_add_eV": {"r²SCAN+rVV10": -0.01}}, {"quantity": "largest rise", "definition": "Each method's own largest rise from one state to a later one, between the reactants and the products, among the states that it calculated. In r²SCAN+rVV10 it's from the adsorbed complex to the products apart.", "eV": {"r²SCAN+rVV10": 1.77, "HSE06-D3(BJ)": 1.75, "rev-vdW-DF2": 1.4, "RPBE": 1.24, "ωB97M-V": 1.78}, "agreement": "The slab's 4 methods with dispersion span 0.38 eV, or 21% of r²SCAN+rVV10's value.", "zero_point_term_to_add_eV": {"r²SCAN+rVV10": -0.04}}, {"quantity": "adsorption energy", "definition": "The energy of the adsorbed complex less that of the reactants apart. It's negative where the gas binds. That state is a chemically bound adduct, with Ga133–F131 formed. Only places near the reacting sites were searched.", "eV": {"r²SCAN+rVV10": -1.0, "HSE06-D3(BJ)": -1.04, "rev-vdW-DF2": -0.65, "RPBE": 0.41, "ωB97M-V": -1.04}, "agreement": "The slab's 4 methods with dispersion agree on the sign, and span 0.39 eV, or 39% of r²SCAN+rVV10's value. RPBE, without dispersion, has the opposite sign to r²SCAN+rVV10.", "zero_point_term_to_add_eV": {"r²SCAN+rVV10": 0.03}}, {"quantity": "reaction energy", "definition": "The energy of the products apart less that of the reactants apart. It's negative where the step releases energy. The surface after was relaxed from this path's end, and may not be in its lowest form.", "eV": {"r²SCAN+rVV10": 0.78, "HSE06-D3(BJ)": 0.71, "rev-vdW-DF2": 0.75, "RPBE": 0.89, "ωB97M-V": 0.75}, "agreement": "The slab's 4 methods with dispersion agree on the sign, and span 0.07 eV, or 9% of r²SCAN+rVV10's value. RPBE, without dispersion, has the same sign as r²SCAN+rVV10.", "zero_point_term_to_add_eV": {"r²SCAN+rVV10": -0.01}}, {"quantity": "reaction energy before anything leaves", "definition": "The energy of the path's end less that of the reactants apart.", "eV": {"r²SCAN+rVV10": -0.57, "HSE06-D3(BJ)": -0.66, "rev-vdW-DF2": -0.18, "RPBE": 1.02, "ωB97M-V": -0.58}, "agreement": "The slab's 4 methods with dispersion agree on the sign, and span 0.48 eV, or 84% of r²SCAN+rVV10's value. RPBE, without dispersion, has the opposite sign to r²SCAN+rVV10.", "zero_point_term_to_add_eV": {"r²SCAN+rVV10": 0.03}}, {"quantity": "desorption energy of what leaves", "definition": "The energy of the products apart less that of the path's end. It includes the surface's relaxation afterwards, and no barrier to it was searched for.", "eV": {"r²SCAN+rVV10": 1.35, "HSE06-D3(BJ)": 1.37, "rev-vdW-DF2": 0.93, "RPBE": -0.13, "ωB97M-V": 1.33}, "agreement": "The slab's 4 methods with dispersion agree on the sign, and span 0.44 eV, or 33% of r²SCAN+rVV10's value. RPBE, without dispersion, has the opposite sign to r²SCAN+rVV10.", "zero_point_term_to_add_eV": {"r²SCAN+rVV10": -0.04}}], "rate_constants": {"about": "log₁₀ of rates in s⁻¹ over one saddle at one site, by harmonic transition-state theory. Each takes its method's energies, and r²SCAN+rVV10's quantum vibrations of the atoms that the zero-point terms cover, with those under 50 cm⁻¹ raised to that. The spread is that of the methods with dispersion. It isn't the whole error, since tunnelling, other paths, anharmonic motion and the other atoms' entropy are left out. None is given where a barrier is too low for the theory, or from a molecule that the method binds by under 3kT. They haven't been checked against measurements, and aren't rates of growth or etching.", "tables": [{"of": "From the gas over the saddle. It's for a free site and an ideal gas at 1 Torr, and holds while adsorbed molecules mostly desorb again. None is given where they would mostly fill the site. The products lie above this saddle, so the whole step can be far slower.", "rates": [{"celsius": 150, "log10_per_second": {"r²SCAN+rVV10": 3.0, "HSE06-D3(BJ)": 3.6, "rev-vdW-DF2": -1.3, "RPBE": -15.2, "ωB97M-V": 3.2}, "spread_in_decades": 4.9}, {"celsius": 250, "log10_per_second": {"r²SCAN+rVV10": 2.6, "HSE06-D3(BJ)": 3.1, "rev-vdW-DF2": -1.0, "RPBE": -12.2, "ωB97M-V": 2.7}, "spread_in_decades": 4.1}, {"celsius": 350, "log10_per_second": {"r²SCAN+rVV10": 2.3, "HSE06-D3(BJ)": 2.7, "rev-vdW-DF2": -0.7, "RPBE": -10.1, "ωB97M-V": 2.4}, "spread_in_decades": 3.4}]}, {"of": "From the adsorbed complex over the saddle. The molecule can desorb instead, so this doesn't rank gases by how readily they react. The products lie above this saddle, so the whole step can be far slower.", "rates": [{"celsius": 150, "log10_per_second": {"r²SCAN+rVV10": 4.1, "HSE06-D3(BJ)": 4.2, "rev-vdW-DF2": 3.8, "RPBE": null, "ωB97M-V": 3.8}, "spread_in_decades": 0.4}, {"celsius": 250, "log10_per_second": {"r²SCAN+rVV10": 5.7, "HSE06-D3(BJ)": 5.7, "rev-vdW-DF2": 5.5, "RPBE": null, "ωB97M-V": 5.5}, "spread_in_decades": 0.2}, {"celsius": 350, "log10_per_second": {"r²SCAN+rVV10": 6.8, "HSE06-D3(BJ)": 6.8, "rev-vdW-DF2": 6.6, "RPBE": null, "ωB97M-V": 6.6}, "spread_in_decades": 0.2}]}, {"of": "Backwards from the path's end over the saddle. The molecule can desorb instead, so this doesn't rank gases by how readily they react.", "rates": [{"celsius": 150, "log10_per_second": {"r²SCAN+rVV10": 9.0, "HSE06-D3(BJ)": 8.6, "rev-vdW-DF2": 9.4, "RPBE": null, "ωB97M-V": 9.2}, "spread_in_decades": 0.8}, {"celsius": 250, "log10_per_second": {"r²SCAN+rVV10": 9.7, "HSE06-D3(BJ)": 9.3, "rev-vdW-DF2": 9.9, "RPBE": null, "ωB97M-V": 9.8}, "spread_in_decades": 0.6}, {"celsius": 350, "log10_per_second": {"r²SCAN+rVV10": 10.1, "HSE06-D3(BJ)": 9.8, "rev-vdW-DF2": 10.3, "RPBE": null, "ωB97M-V": 10.2}, "spread_in_decades": 0.5}]}]}, "notes": ["The bond Ga133–F126 is already made at the path's start, so the reagent is chemically bound there, and any barrier to that bond's forming is unknown."], "states": {"about": "All of these are r²SCAN+rVV10's, unless a key names another method. An atom's number is its place in the cell, and a bonded neighbour is any atom within about 1.3 times the sum of the covalent radii, which at a saddle can be a mere contact. Energies count from the surface before the step, with any arriving gas far away. An imaginary wavenumber is from DFT's curvature along a direction that the optimiser's model gave, so its size is a lower limit. A slab's gap and edges are those of the whole thin slab at its k-points, surface states and underside included, so they aren't the material's own. Where a molecule has no bound empty level, its LUMO is a state of its box. The dipole is the whole cell's, and is positive where its positive end is on top.", "in_order": [{"state": "the surface before the step", "is": "a minimum", "bonded_neighbours_Å": {"Hf112": "F131 1.89, F102 2.18, F119 2.21, F122 2.32, F116 2.42, O109 2.02, O89 2.15, O86 2.17", "F126": "Hf105 2.00, Hf108 2.35"}, "bader_charges_e": {"Hf112": 2.82, "F126": -0.72}, "gap_eV": {"r²SCAN+rVV10": 5.26, "HSE06-D3(BJ)": 6.45}, "band_edges_from_the_vacuum_eV": {"r²SCAN+rVV10": {"highest_filled": -9.73, "lowest_empty": -4.48}, "HSE06-D3(BJ)": {"highest_filled": -10.62, "lowest_empty": -4.17}}, "dipole_e_Å": 0.02}, {"state": "the arriving gas", "is": "a molecule of GaCl₃", "lengths_Å": {"Ga133–Cl136": 2.1}, "bonded_neighbours_Å": {"Ga133": "Cl136 2.10, Cl135 2.10, Cl134 2.10", "Cl136": "Ga133 2.10"}, "bader_charges_e": {"Ga133": 1.61, "Cl136": -0.54}, "homo_lumo_gap_eV": {"r²SCAN+rVV10": 5.66, "HSE06-D3(BJ)": 6.6}}, {"state": "the adsorbed complex", "is": "a minimum off the path, the lowest that was found with the gas whole, which may lie at another site", "energy_eV": -1.0, "lengths_Å": {"Ga133–Cl136": 2.1, "Ga133–F131": 1.98, "Cl135–Hf105": 2.86}, "bonded_neighbours_Å": {"Hf105": "O111 1.96, O84 2.04, O93 2.29, F126 2.05, F116 2.06, F96 2.14, F102 2.40, Cl135 2.86", "F131": "Ga133 1.98, Hf112 2.03", "Ga133": "F131 1.98, Cl136 2.10, Cl134 2.11, Cl135 2.23", "Cl135": "Ga133 2.23, Hf105 2.86", "Cl136": "Ga133 2.10"}, "bader_charges_e": {"Hf105": 2.78, "F131": -0.75, "Ga133": 1.73, "Cl135": -0.58, "Cl136": -0.54, "sum over the atoms from the gas": 0.05}, "gap_eV": {"r²SCAN+rVV10": 3.78, "HSE06-D3(BJ)": 4.77}, "dipole_e_Å": -0.16, "other_bonds_since_the_reactants": "Hf105–Cl135 and F131–Ga133 formed"}, {"state": "the path's start", "is": "a minimum", "energy_eV": -0.84, "lengths_Å": {"Cl136–Hf112": 2.64, "Ga133–F126": 1.95, "Ga133–Cl136": 2.26}, "other_bonds_since_the_reactants": "Hf103–F129, Hf104–F127 and Hf108–F131 formed, and Hf106–F125, Hf108–F126, Hf108–F129 and Hf112–F131 parted"}, {"state": "the saddle", "is": "a saddle", "energy_eV": -0.29, "lengths_Å": {"Cl136–Hf112": 2.44, "Ga133–F126": 1.91, "Ga133–Cl136": 2.79}, "angles_deg": {"Ga133–Cl136–Hf112": 118, "Cl136–Ga133–F126": 89}, "imaginary_wavenumber_per_cm": 58, "bonded_neighbours_Å": {"Hf112": "O109 2.00, O89 2.12, O86 2.12, F102 2.18, F119 2.20, F122 2.32, F116 2.39, Cl136 2.44", "F126": "Ga133 1.91, Hf105 2.06", "Ga133": "F126 1.91, F131 2.03, Cl135 2.11, Cl134 2.12, Cl136 2.79", "Cl136": "Hf112 2.44, Ga133 2.79"}, "bader_charges_e": {"Hf112": 2.76, "F126": -0.75, "Ga133": 1.82, "Cl136": -0.61}, "gap_eV": {"r²SCAN+rVV10": 3.61, "HSE06-D3(BJ)": 4.61}, "dipole_e_Å": -0.14, "other_bonds_since_the_reactants": "Hf103–F129, Hf108–F131 and F131–Ga133 formed, and Hf108–F126 and Hf112–F131 parted"}, {"state": "the path's end", "is": "a minimum", "energy_eV": -0.57, "lengths_Å": {"Cl136–Hf112": 2.35, "Ga133–F126": 1.91, "Ga133–Cl136": 3.71}, "bonded_neighbours_Å": {"Hf112": "O109 1.99, O89 2.13, O86 2.15, F102 2.19, F119 2.20, F116 2.36, F122 2.47, Cl136 2.35", "F126": "Ga133 1.91, Hf105 2.08", "Ga133": "F131 1.90, F126 1.91, Cl134 2.08, Cl135 2.10", "Cl136": "Hf112 2.35"}, "bader_charges_e": {"Hf112": 2.73, "F126": -0.76, "Ga133": 1.83, "Cl136": -0.59}, "gap_eV": {"r²SCAN+rVV10": 3.94, "HSE06-D3(BJ)": 4.91}, "dipole_e_Å": -0.07, "other_bonds_since_the_reactants": "Hf103–F129, Hf108–F131 and F131–Ga133 formed, and Hf106–F125, Hf108–F126 and Hf112–F131 parted"}, {"state": "the surface after the step", "is": "a minimum", "lengths_Å": {"Cl136–Hf112": 2.35}, "bonded_neighbours_Å": {"Hf112": "O109 2.01, O89 2.15, O86 2.18, F102 2.18, F119 2.20, F122 2.36, F116 2.39, Cl136 2.35", "Cl136": "Hf112 2.35"}, "bader_charges_e": {"Hf112": 2.73, "Cl136": -0.58}, "gap_eV": {"r²SCAN+rVV10": 4.04, "HSE06-D3(BJ)": 5.04}, "band_edges_from_the_vacuum_eV": {"r²SCAN+rVV10": {"highest_filled": -8.57, "lowest_empty": -4.52}, "HSE06-D3(BJ)": {"highest_filled": -9.25, "lowest_empty": -4.21}}, "dipole_e_Å": -0.01, "other_bonds_since_the_reactants": "Hf105–F131 and Hf108–F131 formed, and Hf112–F131 parted"}, {"state": "the leaving gas", "is": "a molecule of GaCl₂F", "lengths_Å": {"Ga133–F126": 1.73}, "bonded_neighbours_Å": {"F126": "Ga133 1.73", "Ga133": "F126 1.73, Cl134 2.09, Cl135 2.09"}, "bader_charges_e": {"F126": -0.7, "Ga133": 1.76}, "homo_lumo_gap_eV": {"r²SCAN+rVV10": 5.87, "HSE06-D3(BJ)": 6.82}}]}, "structures": {"about": "Positions in Å of the reacting groups and the atoms that hold them, with the vacuum along +z. The minima and saddles are r²SCAN+rVV10's. The slab is periodic in its plane, so two bonded atoms may be printed a cell apart.", "the path's start": "Hf105 -1.26 7.00 14.64; Hf112 -1.40 3.36 14.96; F126 -0.57 6.79 16.56; F131 1.48 4.85 16.24; Ga133 -0.99 5.96 18.27; Cl134 -2.97 6.59 18.61; Cl135 0.69 6.31 19.45; Cl136 -1.03 3.82 17.53", "the saddle": "Hf105 -1.23 6.99 14.63; Hf112 -1.41 3.31 15.01; F126 -0.75 7.04 16.63; F131 1.10 5.39 16.52; Ga133 0.11 6.18 18.11; Cl134 -1.42 6.15 19.57; Cl135 1.86 7.15 18.78; Cl136 -1.14 3.79 17.39", "the path's end": "Hf105 -1.21 6.99 14.66; Hf112 -1.41 3.34 15.01; F126 -0.81 7.02 16.70; F131 1.16 5.50 16.61; Ga133 0.52 6.61 18.01; Cl134 -0.21 5.59 19.68; Cl135 1.73 8.32 18.23; Cl136 -1.41 3.52 17.36"}, "notes_on_the_results": {"doubts": ["By the path's start, Hf103–F129 formed, and Hf106–F125 parted too. The equation doesn't show that, and the energies include it.", "At the path's start F129 has already moved 2.3 Å, and bonded to a new metal atom. That move's saddle wasn't sought, and may be the higher one."]}, "run_times": ["search for a molecule's low forms with the learned potential OrbMol-v2, 2 runs (4 atoms): 10 to 20 s each on 8 vCPUs (AMD EPYC, Intel Xeon).", "search for the step's paths with the learned potential PET-MAD and D3(BJ) (136 atoms): 7,055 s on 16 vCPUs (AMD EPYC).", "r²SCAN+rVV10 relaxation, with the learned potential PET-MAD choosing the steps, 11 runs (132 to 136 atoms): 49 to 496 s each on 16 vCPUs (AMD EPYC, Intel Xeon).", "r²SCAN+rVV10 single point, with a search for lower electronic states, 14 runs (132 to 136 atoms): 105 to 254 s each on 16 vCPUs (AMD EPYC, Intel Xeon).", "r²SCAN+rVV10 relaxation of a molecule in the DFT code, with the learned potential PET-MAD choosing the steps, 3 runs (4 atoms): 35 to 44 s each on 8 vCPUs (AMD EPYC, Intel Xeon).", "r²SCAN+rVV10 single point of a molecule in the DFT code, with a search for lower electronic states, 5 runs (4 atoms): 28 to 58 s each on 8 vCPUs (AMD EPYC, Intel Xeon).", "r²SCAN+rVV10 search for saddles and their ends in the DFT code, with the learned potential PET-MAD choosing the steps (136 atoms): 1,155 s on 16 vCPUs (AMD EPYC).", "rev-vdW-DF2 single point of a molecule in the DFT code, with a search for lower electronic states, 4 runs (4 atoms): 16 to 26 s each on 8 vCPUs (AMD EPYC, Intel Xeon).", "RPBE single point of a molecule in the DFT code, with a search for lower electronic states, 4 runs (4 atoms): 11 to 14 s each on 8 vCPUs (AMD EPYC, Intel Xeon).", "HSE06-D3(BJ) single point of a molecule in the DFT code, with a search for lower electronic states, 4 runs (4 atoms): 22 to 34 s each on 8 vCPUs (AMD EPYC, Intel Xeon).", "ωB97M-V single point of a molecule in the DFT code, with a search for lower electronic states, 4 runs (4 atoms): 53 to 71 s each on 8 vCPUs (AMD EPYC, Intel Xeon).", "rev-vdW-DF2 single point, with a search for lower electronic states, 3 runs (132 atoms): 56 to 74 s each on 16 vCPUs (AMD EPYC).", "RPBE single point, with a search for lower electronic states, 3 runs (132 atoms): 46 to 64 s each on 16 vCPUs (AMD EPYC).", "HSE06-D3(BJ) single point, with a search for lower electronic states, 2 runs (132 atoms): 24 to 28 s each on one H200.", "ωB97M-V single point, with a search for lower electronic states, 2 runs (132 atoms): 51 to 54 s each on one H200.", "rev-vdW-DF2 single points on 4 structures in the DFT code, with a search for lower electronic states (136 atoms): 358 s on 16 vCPUs (Intel Xeon).", "RPBE single points on 4 structures in the DFT code, with a search for lower electronic states (136 atoms): 217 s on 16 vCPUs (AMD EPYC).", "HSE06-D3(BJ) single points on 4 structures in the DFT code, with a search for lower electronic states (136 atoms): 77 s on one H200.", "ωB97M-V single points on 4 structures in the DFT code, with a search for lower electronic states (136 atoms): 224 s on one H200.", "r²SCAN+rVV10 force constants by finite differences in the DFT code, 5 runs (132 to 136 atoms): 237 to 1,239 s each on 16 vCPUs (AMD EPYC, Intel Xeon).", "r²SCAN+rVV10 force constants by finite differences in the DFT code, 2 runs (4 atoms): 108 to 115 s each on 8 vCPUs (AMD EPYC, Intel Xeon).", "search for bound states with the learned potential PET-MAD and D3(BJ) (136 atoms): 398 s on 16 vCPUs (AMD EPYC).", "search for low forms with the learned potential PET-MAD and D3(BJ) (132 atoms): 1,632 s on 16 vCPUs (AMD EPYC).", "HSE06-D3(BJ) single point, with a search for lower electronic states (132 atoms): 23 s on one H100.", "ωB97M-V single point, with a search for lower electronic states (132 atoms): 61 s on one H100.", "r²SCAN+rVV10 relaxation of a molecule in the DFT code, with the learned potential OrbMol-v2 choosing the steps, 2 runs (4 atoms): 14 to 19 s each on 16 vCPUs (AMD EPYC)."]}